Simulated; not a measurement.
{"film": "Mo", "face": "Mo(110)", "precursor": "MoCl5", "co_reactants": ["O2", "CH3OH"], "about": "A calculated cycle of thermal atomic layer deposition (ALD), in growth on one face of the film itself, so it says nothing of nucleation on another material. Its values are calculated, and use a measurement only where they say so. The precursor and the process may never have been tried, and volatility wasn't calculated. * marks an adsorbed species, (g) a gas and (s) a solid. Formulas show which atoms are joined, and no multiple bonds.", "caveat": "In rev-vdW-DF2's tests of this slab with Cl, CO and an adatom, a finer k-mesh than the energies' moved an energy of adsorption by up to 0.03 eV (1.5%), a wider cell (where the site was the same) by 0.02 eV (0.8%), and more held layers by 0.02 eV (0.9%), where the percentages are of those energies' mean size.", "series": ["Thermal ALD on Mo(110) with O2 and then CH3OH, in which the metal's precursor changes", "Thermal ALD on Mo(110) from MoCl5, in which the co-reactant changes", "Thermal ALD from MoCl5 and O2 and then CH3OH, in which the film or its face changes"], "conditions": "MoCl5 at 10 Pa for 2 s, then O2 at 100 Pa for 10 s, then CH3OH at 100 Pa for 10 s, each followed by 5 s in vacuum.", "method": {"slab": "The slab was cut from the crystal at rev-vdW-DF2's lattice (a = 3.149 Å), and is 6.7 Å thick, with its lowest 50% of atoms held.", "dft": "Plane-wave PAW DFT in our DFT code. Each adsorbed fragment and each step was calculated alone on a slab about 11 to 14 Å wide. Learned potentials proposed poses and paths, and rev-vdW-DF2 gave the structures and the adsorbates' harmonic vibrations. r²SCAN+rVV10, optB88-vdW and RPBE are single points on those. optB88-vdW is close kin to rev-vdW-DF2, so their agreement shows little. RPBE has no dispersion, and can leave a molecule unbound on those structures, which acts as a false barrier to its landing, so its kinetics means little for bulky precursors.", "network": "The steps were listed by rule: the loss of each ligand, the scissions of small fragments, chosen transfers of H and of ligands, and the ways to volatile products. A step outside that list may be faster. A metal complex or silane that any of our cycles doses is taken only in the pose in which it lands, even where a step makes it on the face. Some have a form that is lower by 0.2 to about 2 eV, so such a step can be far too slow. No step here joins C* to C2*, which can matter. ", "rates": "Harmonic transition-state theory, on the adsorbates' own modes less a saddle's lowest, with those under 50 cm⁻¹ raised to that, and ideal gases with their full entropy. There's no tunnelling, and equivalent paths count once. Diffusion and a molecule's landing in its adsorbed state are assumed to have no barrier. An atom joins or leaves a solid, with no barrier, as a bare adatom. On a flat face a lone one usually lies well above the solid, so the last ligand may leave more easily at a real step or island. A metal atom can also do so with one of the face's O, as at a kink, and in a further run with one halogen. Either can give etching, which may or may not be real. Where DFT's layers of a compound film's own elements, or of Al or Zn, gather into islands, atoms also pass straight between those and the solids, which can speed etching as well as growth, though a step's values are a lone adatom's. Other atoms first have to leave theirs.", "simulation": "Our own mean-field rate equations, with 15 sites a nm² and nothing fitted to measurements, ran from the clean face for up to 100 cycles. Residues can go on building up for thousands, so even a growth that isn't marked as still changing may later fall, or stop. By-products never return, one with a metal, Si or B but no C or H leaves no faster than its vapour pressure in that functional allows (where it isn't also a reactant, and the calculated solids and 100 Pa of O2 can make it up; RPBE's is often many powers of ten above the others', and can give false etching), and the face keeps its structure. In a cycle, residues stay on top and block the face, and a solid that their chemical potentials favour is only noted. The precursor was also run by itself, on the steps that all its cycles on this face share, and once more with its metal's carbides, nitrides, oxides and phosphides free to grow and one atomic layer of the film within reach. Any carbon of its own can also become graphite, with no barrier, in a third such run, and in no other. In those three its own O, and its N except on a nitride, are crowded as its other fragments are. No other solid has a surface of its own, so the model can miss the growth of an oxide that ends a real window. The cycles ended sooner only where they repeated exactly, or were very slow to integrate. Any others are marked as still changing if their deposit varied by over 5% plus 0.005 atoms a nm² in the last 30, unless they swing. A swing's mean can depend on the time steps. Bare foreign adatoms that are under 1e-20 a site name no solid, unless the face also holds islands of them, or bare carbon chains.", "crowding": "A fragment's binding weakens as in DFT's layers of it, or of one with the same two or more atoms other than H, and steeply beyond the densest, which a small cell can make too sharp for a large ligand. Any other, and NH3, is raised by the layer's spreading pressure times its van der Waals footprint, and if it's volatile by at most its binding. Any attraction in DFT's layers is left out, unless single atoms gather into islands. A gas with a calculated vapour pressure counts as volatile above 1e-4 Pa, a sharp switch that can itself start or stop the growth. Only this cycle's own layers lend their curves, so another cycle on this face may crowd the same fragment differently. A molecule that may lie on top of the layer takes almost no room, so one that evaporates slowly can pile up past a layer. A metal complex's saddle is raised as its reactants are, and any other by the mean of its two sides. There are no hydrogen bonds between unlike species, so NH3 and H2O are hindered too much. In 5678 of our rev-vdW-DF2 calculations of a fragment or a saddle in a layer of another, made after this rule was chosen, the mean rise was 0.52 eV, and 0.80 eV by this rule, whose mean error was 0.50 eV (77% of the rises' mean size). 40% of those layers were of O, CO, Cl or F, and 75% on pure metals. A full layer can jam, since a step's products need their whole size in it, which can give a false lack of growth. Growth can be very sensitive to those sizes: making one residue 7% smaller cut one cycle's a hundredfold, and giving fragments that differ only in H their own sizes, in place of one, moved some onsets by over 200 K, in several functionals alike. The model also assumes that H crowds only H, that bare metal atoms crowd only each other, that a co-reactant's own O, N, halogen, Si, B, Al or Zn species crowd only each other (but for O beside a halide or oxide precursor), and that all the rest crowd each other. In DFT's layers those groups do crowd each other. The assumption stands in for a real layer's defects and for reactions on top of it, so the groups' amounts can add up to more than a real face holds. One further run has a single group."}, "checks_against_measurements": ["This model missed our pass mark against published processes (70% of each outcome right, and temperatures within 50 K, better than guessing their median and 75% in order). So did an earlier version, whose cases guided its changes. It ran at its own doses, on flat faces, and is fitted to no case, but wasn't built blind to any. Growth counted, self-limited or not, at any temperature that the paper tried, unless one foreign solid stayed favoured. The figures are rev-vdW-DF2's. Its new cases are too few for a pass. Of 6 processes that grew the metal, it grew it in 3, but all of those are just old cases with one more dose. In 6 that grew an oxide or a nitride, it grew no metal, but nothing else either. For 7 precursors, its temperatures of decomposition were a mean 219 K from the published ones (42% of the absolute temperature; +162 K with its sign), or 120 K (23%; +40 K) if their carbon can become graphite, against 85 K for guessing their median. Many of the published ones are only upper bounds, and one is disputed. On the old cases, which are no test of the changes, it grew the metal in 19 of the 24 that did (RPBE in 4, and rev-vdW-DF2 in 2 if every adsorbate crowds every other), and wrongly in 3 of the 11 that didn't. It was off by 78 K (16%; +58 K) in 18 lowest reported temperatures of growth, against 47 K for guessing, and by 267 K (50%; +255 K) in 8 of decomposition, or 126 K (24%; +37 K) with graphite, against 86 K. Temperatures outside 50 to 650 °C count as those ends, and without graphite 9 of the 15 precursors didn't decompose below 650 °C. Most of the processes that grew the metal burn the ligands of Ru, Rh or Ir, and none confirms the model's growth from a chloride, or of a silicide or an aluminide.", "Against the tabulated enthalpies of 26 whole reactions of 12 precursors (halides, carbonyls and RuO₄), for each molecule of precursor, the mean absolute error was 1.57 eV (47% of the mean size) in rev-vdW-DF2, 1.59 (47%) in r²SCAN+rVV10, 1.94 (57%) in optB88-vdW and 1.76 (52%) in RPBE. Every one was too far uphill in every method, so the methods' spread doesn't show this error. VASP repeated three of them in all but RPBE, and was a further 0.05 to 0.36 eV uphill (2% to 13% of the error). In rev-vdW-DF2, 93 differences between them of over 0.3 eV (5.1 on average) were 15% off, and 95% had the right sign. So rev-vdW-DF2 missed our pass mark (0.5 eV and 15%). For 3 that burn two precursors' ligands, the mean absolute error was 5.53 eV (8.9% of the mean size) in rev-vdW-DF2, 4.46 (7.1%) in r²SCAN+rVV10, 5.67 (9.1%) in optB88-vdW and 4.88 (7.8%) in RPBE. So rev-vdW-DF2 missed our pass mark (the same).", "Against 15 barriers of small molecules on Ru, Rh, Ir and NiAl, derived from measurements (three are those of functionals that match molecular beams, one of them RPBE), the mean absolute error was 0.41 eV (46% of the mean size) in rev-vdW-DF2, 0.50 (55%) in r²SCAN+rVV10, 0.35 (39%) in optB88-vdW and 0.16 (18%) in RPBE. On average rev-vdW-DF2 put the 7 from the gas 0.56 eV (77%) too low, the 5 splittings on the surface 0.29 eV (31%) too low and the 3 recombinations 0.28 eV (22%) too high. In rev-vdW-DF2, 29 differences between them of over 0.2 eV (0.87 on average) were 58% off, and 86% had the right sign. So rev-vdW-DF2 missed our pass mark (0.2 eV and 25%, with differences under 50% off and 85% right in sign). RPBE met it. Trends between faces are barely tested. No measured case had a halogen, a precursor or a large ligand, or was on Mo or a silicide.", "Against 9 binding energies of H, O and small molecules on Ru, Rh and Ir, derived from measurements, the mean absolute error was 0.33 eV (29% of the mean size) in rev-vdW-DF2, 0.49 (43%) in r²SCAN+rVV10, 0.33 (29%) in optB88-vdW and 0.29 (25%) in RPBE. In rev-vdW-DF2, all of them were too strong. RPBE's error is mostly that of NH₃ and two alkanes, which it binds too weakly or not at all. In rev-vdW-DF2, 7 differences between them of over 0.2 eV (0.61 on average) were 25% off, and 100% had the right sign. So rev-vdW-DF2 missed our pass mark (0.2 eV and 25%, with differences under 50% off and 85% right in sign). Trends between faces are barely tested. No measured case had a halogen, a precursor or a large ligand, or was on Mo or a compound."], "this_network": {"fragments": 55, "steps": {"with a saddle": 93, "with no saddle on their lowest proposed path": 4, "with an estimated top": 5, "dropped, since a fragment of theirs falls apart by itself": 2, "left out for want of a value": 1}, "layers": 11, "left_out": ["MoCl* + H* → Mo* + HCl*"]}, "how_steps_are_given": "Each functional's list is the reaction energy and the barrier (electronic, in eV), and log10 of the rate constant per second at 200, 300 and 400 °C. All are for the bare face, and count from reactants that lie apart, so crowding changes them. A rate is the constant times each reactant's coverage, and a landing's is for one site at its dose's pressure. The bonds and the prefactor are rev-vdW-DF2's, and the prefactor goes with the electronic barrier at 300 °C. The lists of fastest steps rank only scissions, chosen transfers and desorption, and not additions or most other reverse steps, which may be faster.", "cycle": {"simulation": "rev-vdW-DF2's at 400 °C", "outcome": "no growth of Mo, with solid MoO2 favoured", "route": "A closed route for one unit of film, which doesn't run at any useful rate. It's pieced together from the commonest steps in any of that simulation's cycles, with a preference for taking up a co-reactant and for ordinary by-products. On balance this route takes up no O2.", "net": {"reaction": "MoCl5(g) + 5/2 CH3OH(g) → Mo(s) + 5/2 HCHO(g) + 5 HCl(g)", "electronic energy, and free energy at 200, 300 and 400 °C with each gas at 1 bar, in eV": {"rev-vdW-DF2": [3.58, 0.43, -0.09, -0.61], "r²SCAN+rVV10": [4.1, 0.95, 0.43, -0.08], "optB88-vdW": [3.81, 0.66, 0.14, -0.38], "RPBE": [3.19, 0.04, -0.48, -0.99]}, "agreement": "The functionals disagree on the sign at 300 °C, where they differ by up to 0.91 eV, or 319% of its mean size.", "by_other_methods": {"about": "Enthalpy at 298 K, partly from measurement. The gases and the solid's free atoms are in each method, in Gaussians, with rev-vdW-DF2's vibrations. The atoms condense by their elements' measured enthalpies of sublimation (CRC Handbook, 2000), and a compound forms from its elements in rev-vdW-DF2. It has no spin–orbit coupling, whose lowering of a heavy atom would put deposition further downhill. No rate or simulation uses it. Against the tabulated enthalpies of 12 reductions of gaseous halides and oxides by H₂, the mean absolute error was 0.46 eV (20% of the mean size) in ωB97M-V, 0.55 (23%) in ωB97M(2) and 0.35 (15%) in CCSD(T). So ωB97M-V missed our pass mark (0.5 eV and 15%). On the 26 reactions by which the slabs' methods were checked, the mean absolute error was 0.72 eV (21% of the mean size) in ωB97M-V, 0.85 (25%) in ωB97M(2) and 0.32 (9.4%) in CCSD(T). On the 3 that burn ligands, the mean absolute error was 1.68 eV (2.7% of the mean size) in ωB97M-V, 1.68 (2.7%) in ωB97M(2) and 0.32 (2.1%) in CCSD(T) (on the 1 that gave a value). No scored case had Rh or Ir.", "enthalpy_at_25_°C_eV": {"CCSD(T)": 1.39, "ωB97M-V": 1.39, "ωB97M(2)": 1.8}}}, "doses": [{"dose": "MoCl5", "sum": "MoCl5(g) + 5 H* → Mo(s) + 5 HCl(g)", "steps": [{"step": "MoCl5(g) → MoCl5*", "rev-vdW-DF2": [-6.33, 0.0, 3.7, 3.6, 3.6], "r²SCAN+rVV10": [-6.95, 0.0, 3.7, 3.6, 3.6], "optB88-vdW": [-6.17, 0.0, 3.7, 3.6, 3.6], "RPBE": [-4.09, 0.0, 3.7, 3.6, 3.6]}, {"step": "MoCl5* → MoCl2* + 3 Cl*, with no saddle by assumption", "note": "Many starts of MoCl5* fell apart as they relaxed on the learned potential PET-MAD, so the simulation lets it split and rejoin with no saddle, beside any path that has one. DFT didn't test that.", "reaction_energy_eV": {"rev-vdW-DF2": -2.35, "r²SCAN+rVV10": -2.27, "optB88-vdW": -2.41, "RPBE": -2.51}}, {"step": "MoCl2* → MoCl* + Cl*", "rev-vdW-DF2": [0.04, 0.38, 8.8, 9.5, 10.0], "r²SCAN+rVV10": [-0.01, 0.35, 9.1, 9.8, 10.2], "optB88-vdW": [0.06, 0.4, 8.6, 9.3, 9.9], "RPBE": [0.11, 0.49, 7.7, 8.6, 9.2], "bonds_at_the_saddle": "Mo–Cl 2.88 Å", "log10_prefactor": 12.8}, {"step": "MoCl* → Mo* + Cl*", "rev-vdW-DF2": [-0.3, 0.09, 11.7, 11.9, 12.0], "r²SCAN+rVV10": [-0.32, 0.08, 11.8, 12.0, 12.1], "optB88-vdW": [-0.28, 0.09, 11.7, 11.9, 12.0], "RPBE": [-0.19, 0.14, 11.2, 11.5, 11.6], "bonds_at_the_saddle": "Mo–Cl 2.72 Å", "log10_prefactor": 12.7}, {"step": "Mo* → Mo(s)", "reaction_energy_eV": {"rev-vdW-DF2": -1.12, "r²SCAN+rVV10": -1.18, "optB88-vdW": -1.03, "RPBE": -0.99}}, {"step": "HCl* → HCl(g)", "times": "5", "rev-vdW-DF2": [0.36, 0.36, 10.5, 11.1, 11.4], "r²SCAN+rVV10": [0.43, 0.43, 9.8, 10.4, 10.9], "optB88-vdW": [0.37, 0.37, 10.4, 11.0, 11.3], "RPBE": [-0.06, 0.0, 13.0, 13.1, 13.1], "log10_prefactor": 14.2}, {"step": "Cl* + OH* → HCl* + O*", "times": "5", "note": "Its lowest proposed path had no saddle. Any further barrier is the height of a pose on that path over the lowest one.", "rev-vdW-DF2": [1.37, 1.37, 1.0, 3.4, 5.0], "r²SCAN+rVV10": [1.51, 1.51, -0.5, 2.2, 4.0], "optB88-vdW": [1.35, 1.35, 1.2, 3.6, 5.2], "RPBE": [1.16, 1.16, 2.9, 4.9, 6.3], "log10_prefactor": 15.4}, {"step": "H* + O* → OH*", "times": "5", "rev-vdW-DF2": [1.12, 1.76, -4.9, -1.6, 0.7], "r²SCAN+rVV10": [1.17, 1.86, -5.9, -2.5, 0.0], "optB88-vdW": [1.12, 1.82, -5.4, -2.1, 0.3], "RPBE": [1.11, 1.74, -4.6, -1.4, 0.8], "bonds_at_the_saddle": "O–H 1.16 Å", "log10_prefactor": 13.9}]}, {"dose": "CH3OH", "sum": "5/2 CH3OH(g) → 5/2 HCHO(g) + 5 H*", "steps": [{"step": "CH3OH(g) → CH3OH*", "times": "5/2", "rev-vdW-DF2": [-0.84, 0.0, 5.2, 5.1, 5.1], "r²SCAN+rVV10": [-0.96, 0.0, 5.2, 5.1, 5.1], "optB88-vdW": [-0.87, 0.0, 5.2, 5.1, 5.1], "RPBE": [-0.27, 0.0, 4.4, 4.1, 4.0]}, {"step": "CH3OH* → CH3O* + H*", "times": "5/2", "rev-vdW-DF2": [-1.57, 0.25, 11.6, 11.7, 11.9], "r²SCAN+rVV10": [-1.69, 0.25, 11.5, 11.7, 11.8], "optB88-vdW": [-1.58, 0.28, 11.2, 11.4, 11.6], "RPBE": [-1.29, 0.41, 9.8, 10.3, 10.6], "bonds_at_the_saddle": "O–H 1.18 Å", "log10_prefactor": 13.9}, {"step": "CH3O* → HCHO* + H*", "times": "5/2", "rev-vdW-DF2": [-0.23, 0.88, 5.1, 6.4, 7.4], "r²SCAN+rVV10": [-0.32, 0.88, 5.0, 6.3, 7.3], "optB88-vdW": [-0.11, 0.96, 4.1, 5.7, 6.7], "RPBE": [-0.08, 0.97, 4.0, 5.6, 6.6], "bonds_at_the_saddle": "C–H 1.55 Å", "log10_prefactor": 14.1}, {"step": "HCHO* → HCHO(g)", "times": "5/2", "rev-vdW-DF2": [2.39, 2.39, -7.8, -3.4, -0.4], "r²SCAN+rVV10": [2.68, 2.68, -10.8, -5.9, -2.5], "optB88-vdW": [2.33, 2.33, -7.1, -2.9, 0.0], "RPBE": [1.57, 1.57, 1.0, 3.8, 5.8], "log10_prefactor": 17.6}]}]}, "competing_reactions": {"fastest_steps_of_each_reactant_and_ligand": {"MoCl5*": [{"step": "MoCl5* → MoCl2* + 3 Cl*, with no saddle by assumption", "values": "as above"}, {"step": "MoCl5* → MoCl4* + Cl*", "note": "Its top isn't a converged saddle, but is held where a learned potential's was. In DFT further bonds parted beyond its top.", "rev-vdW-DF2": [-1.35, 0.0, 12.5, 12.5, 12.4], "r²SCAN+rVV10": [-1.32, 0.11, 11.2, 11.4, 11.5], "optB88-vdW": [-1.41, 0.0, 13.0, 12.9, 12.8], "RPBE": [-1.34, 0.0, 13.0, 13.0, 12.9], "log10_prefactor": 12.5}, {"step": "MoCl5* → MoCl5(g)", "rev-vdW-DF2": [6.33, 6.33, -48.5, -36.9, -28.8], "r²SCAN+rVV10": [6.95, 6.95, -55.1, -42.4, -33.4], "optB88-vdW": [6.17, 6.17, -46.8, -35.5, -27.6], "RPBE": [4.09, 4.09, -24.6, -17.2, -12.0], "log10_prefactor": 18.7}], "O2*": [{"step": "O2* → 2 O*", "rev-vdW-DF2": [-6.85, 0.08, 11.6, 11.7, 11.8], "r²SCAN+rVV10": [-7.38, 0.05, 11.9, 12.0, 12.1], "optB88-vdW": [-6.89, 0.08, 11.6, 11.8, 11.9], "RPBE": [-6.29, 0.14, 11.0, 11.2, 11.4], "bonds_at_the_saddle": "O–O 1.30 Å", "log10_prefactor": 12.4}, {"step": "O2* → O2(g)", "rev-vdW-DF2": [1.65, 1.65, -1.2, 1.7, 3.7], "r²SCAN+rVV10": [1.42, 1.42, 1.2, 3.7, 5.4], "optB88-vdW": [1.7, 1.7, -1.8, 1.2, 3.3], "RPBE": [1.24, 1.24, 3.1, 5.3, 6.8], "log10_prefactor": 16.2}], "CH3OH*": [{"step": "CH3OH* → CH3O* + H*", "values": "as above"}, {"step": "CH3OH* → CH3OH(g)", "rev-vdW-DF2": [0.84, 0.84, 7.7, 9.1, 10.0], "r²SCAN+rVV10": [0.96, 0.96, 6.4, 8.0, 9.1], "optB88-vdW": [0.87, 0.87, 7.4, 8.8, 9.8], "RPBE": [0.27, 0.27, 13.0, 13.1, 13.1], "log10_prefactor": 16.5}, {"step": "CH3OH* → CH2OH* + H*", "rev-vdW-DF2": [-0.56, 0.69, 6.2, 7.2, 7.9], "r²SCAN+rVV10": [-0.66, 0.72, 6.0, 7.0, 7.7], "optB88-vdW": [-0.47, 0.78, 5.3, 6.4, 7.3], "RPBE": [-0.26, 0.91, 3.9, 5.3, 6.3], "bonds_at_the_saddle": "C–H 1.48 Å", "log10_prefactor": 13.3}]}, "the_precursor_alone": {"about": "One dose and purge of the precursor on the clean face at 400 °C, in rev-vdW-DF2's simulation.", "gases_given_off_less_taken_up_per_nm2": {"MoCl5(g)": -460, "MoCl4(g)": 460, "Cl2(g)": 230, "Cl(g)": 0.0086}, "left_on_each_nm2": {"Cl*": 11}, "doubt": "For its gases to leave at 400 °C, the model's crowding has to weaken their binding: MoCl4's by at least 3.1 eV and Cl2's by at least 3.7 eV. On a real face they may stay, or react in another way.", "one_of_its_routes": "MoCl5(g) → MoCl4(g) + 1/2 Cl2(g)", "steps": [{"step": "MoCl5(g) → MoCl5*", "values": "as above"}, {"step": "MoCl5* → MoCl4* + Cl*", "values": "as above"}, {"step": "MoCl4* → MoCl4(g)", "rev-vdW-DF2": [5.74, 5.74, -42.1, -31.6, -24.3], "r²SCAN+rVV10": [5.91, 5.91, -43.9, -33.1, -25.5], "optB88-vdW": [5.64, 5.64, -41.0, -30.7, -23.5], "RPBE": [3.59, 3.59, -19.2, -12.7, -8.2], "log10_prefactor": 18.9}, {"step": "2 Cl* → Cl2(g)", "times": "1/2", "note": "No minimum was found for Cl2*, whose pieces stand for it.", "rev-vdW-DF2": [6.01, 6.01, -47.2, -36.2, -28.5], "r²SCAN+rVV10": [6.52, 6.52, -52.7, -40.7, -32.3], "optB88-vdW": [6.01, 6.01, -47.2, -36.2, -28.5], "RPBE": [5.07, 5.07, -37.2, -28.0, -21.5], "log10_prefactor": 16.6}]}, "by_thermodynamics": {"about": "Each reactant's most favourable overall reaction by itself or with the film, whatever its rate, among the calculated solids and this network's gases, by rev-vdW-DF2's free energy at 300 °C.", "MoCl5": {"reaction": "3/2 Mo(s) + MoCl5(g) → 5/2 MoCl2(s)", "electronic energy, and free energy at 200, 300 and 400 °C with each gas at 1 bar, in eV": {"rev-vdW-DF2": [-3.11, -1.89, -1.65, -1.41], "r²SCAN+rVV10": [-3.41, -2.19, -1.95, -1.71], "optB88-vdW": [-3.35, -2.12, -1.88, -1.64], "RPBE": [-1.74, -0.52, -0.28, -0.04]}, "agreement": "The functionals agree on the sign at 300 °C, where they differ by up to 1.67 eV, or 116% of its mean size."}, "O2": {"reaction": "Mo(s) + O2(g) → MoO2(s)", "electronic energy, and free energy at 200, 300 and 400 °C with each gas at 1 bar, in eV": {"rev-vdW-DF2": [-6.27, -5.32, -5.13, -4.94], "r²SCAN+rVV10": [-6.48, -5.53, -5.34, -5.15], "optB88-vdW": [-6.56, -5.61, -5.42, -5.23], "RPBE": [-5.19, -4.23, -4.04, -3.86]}, "agreement": "The functionals agree on the sign at 300 °C, where they differ by up to 1.38 eV, or 28% of its mean size."}, "CH3OH": {"reaction": "5/2 Mo(s) + CH3OH(g) → Mo2C(s) + 1/2 MoO2(s) + 2 H2(g)", "electronic energy, and free energy at 200, 300 and 400 °C with each gas at 1 bar, in eV": {"rev-vdW-DF2": [-1.41, -2.13, -2.19, -2.26], "r²SCAN+rVV10": [-1.32, -2.03, -2.09, -2.16], "optB88-vdW": [-1.53, -2.25, -2.31, -2.38], "RPBE": [-0.63, -1.35, -1.41, -1.48]}, "agreement": "The functionals agree on the sign at 300 °C, where they differ by up to 0.90 eV, or 45% of its mean size."}}, "decomposition_in_the_gas": {"method": "Single points in Gaussian bases in our DFT code, on PBE0-D3(BJ) structures, for the single steps that a search with the learned potential OrbMol-v2 found likeliest. Saddles have transition-state theory's rates, and bonds that break without one a ceiling, from rejoining at every collision. The rates are for 10 Pa of the vapour in 100 Pa of N2, and are forward ones alone, so less is lost where the products rejoin. Surfaces, chains and routes of several steps aren't counted, and can be far faster. Against 5 measured rates of silanes' and aluminium alkyls' eliminations at high pressure, the rates were off by a mean factor of 18.1 in ωB97M-V, 19.8 in PBE0-D3(BJ) and 86.0 in r²SCAN-D4. As free-energy barriers, in ωB97M-V, 8 differences between them of over 0.2 eV (0.68 on average) were 29% off, and 100% had the right sign. So ωB97M-V missed our pass mark (tenfold, with differences under 50% off and 85% right in sign). No transition metal's rate was checked, nor the slowing at low pressure. These rates aren't in the simulation.", "MoCl5": {"fastest_at_400_°C": "MoCl5 → MoCl4 + Cl", "log10 of a ceiling on the calculated channels' forward rate per second at 200, 300 and 400 °C": {"ωB97M-V": [-2.2, 0.4, 2.0], "PBE0-D3(BJ)": [-3.7, -0.8, 1.1], "r²SCAN-D4": [-5.9, -2.4, -0.1], "ωB97M(2)": [-4.0, -1.0, 0.9], "CCSD(T)": [-3.0, -0.3, 1.5]}}, "O2": {"fastest_at_400_°C": "O2 → 2 O", "log10 of a ceiling on the calculated channels' forward rate per second at 200, 300 and 400 °C": {"ωB97M-V": [-48.3, -38.7, -32.0], "PBE0-D3(BJ)": [-49.1, -39.4, -32.5], "r²SCAN-D4": [-51.4, -41.2, -34.1], "ωB97M(2)": [-47.9, -38.4, -31.7], "CCSD(T)": [-45.8, -36.6, -30.2]}}, "CH3OH": {"fastest_at_400_°C": "CH3OH → CH3 + OH", "log10 of a ceiling on the calculated channels' forward rate per second at 200, 300 and 400 °C": {"ωB97M-V": [-27.2, -20.1, -15.0], "PBE0-D3(BJ)": [-26.3, -19.3, -14.4], "r²SCAN-D4": [-24.5, -17.9, -13.2], "ωB97M(2)": [-27.5, -20.3, -15.2], "CCSD(T)": [-26.8, -19.7, -14.8]}}}}, "simulated_growth": {"about": "Simulated every 25 °C. Growth is the metal's atoms a nm² in the last cycle, and counts from 0.15. It's unlimited, as in chemical vapour deposition, if it's over 30 or if a dose of the precursor by itself still deposits over a quarter as much after 200 to 1,900 s of it, on the shared steps, which lack any traps or routes that this cycle's add. That deposit may then still be changing, by tenfold or more. What one reactant deposits otherwise is named at about that share, and etching is a net loss of the metal. Such rates assume an endless supply of gas. Self-limited growth needn't be saturated, since the cycle may clear the residues that stop a reactant by itself. A window is where growth is self-limited, the metal's share of the deposit is within 9 at.% of the film's, the precursor doesn't go on depositing with its residues, and no foreign solid is named. One is named only if it's favoured at the end of every dose (in unlimited growth, of the precursor's), among the elements and the incomplete set of compounds, nearly all binary, that were calculated. The face also has to hold over one atom a nm² of each of its foreign elements, even if only in whole ligands, so a solid may be favoured within a window too. Of several, the one that gains most for each of its atoms is named, though another may be more stable. All four functionals put every checked deposition from a halide, a carbonyl or RuO4 too far uphill, by about half of its enthalpy's mean size, so a lack of growth, or etching, may be false even where they agree.", "doubt": "MoCl4 leaves as fast as its vapour pressure in the model allows at 50 °C in optB88-vdW. That rate is an upper bound, and the pressure can be several powers of ten off, so any etching, onset or end of growth there is unsure. Near or below the simulated amounts of O*, DFT's layers rebuild the face or react, so their saturation is unsure, and a real face may go on reacting.", "rev-vdW-DF2": {"outcomes": {"50 to 650 °C": "no growth of Mo, with solid MoO2 favoured"}, "°C": [100, 150, 200, 250, 300, 350, 400], "Mo in a cycle": [0, 0, 0, 0, 0, 0, 0], "Mo from the precursor alone": [0, 0, 0, 0, 0, 0, 0], "at_400_°C_where_the_cycles_give_no_growth": {"left_on_each_nm2": {"O*": 15}}}, "r²SCAN+rVV10": {"outcomes": {"50 to 650 °C": "no growth of Mo, with solid MoO2 favoured"}, "°C": [100, 150, 200, 250, 300, 350, 400], "Mo in a cycle": [0, 0, 0, 0, 0, 0, 0], "Mo from the precursor alone": [0, 0, 0, 0, 0, 0, 0], "at_400_°C_where_the_cycles_give_no_growth": {"left_on_each_nm2": {"O*": 15}}}, "optB88-vdW": {"outcomes": {"50 to 650 °C": "no growth of Mo, with solid MoO2 favoured"}, "°C": [100, 150, 200, 250, 300, 350, 400], "Mo in a cycle": [0, 0, 0, 0, 0, 0, 0], "Mo from the precursor alone": [0, 0, 0, 0, 0, 0, 0], "at_400_°C_where_the_cycles_give_no_growth": {"left_on_each_nm2": {"O*": 16}}}, "RPBE": {"outcomes": {"50 to 650 °C": "no growth of Mo, with solid Mo4O11 favoured"}, "°C": [100, 150, 200, 250, 300, 350, 400], "Mo in a cycle": [0, 0, 0, 0, 0, 0, 0], "Mo from the precursor alone": [0, 0, 0, 0, 0, 0, -0.21], "at_400_°C_where_the_cycles_give_no_growth": {"left_on_each_nm2": {"O*": 14}}}, "rev-vdW-DF2, if every adsorbate crowds every other": {"50 to 650 °C": "no growth of Mo, with solid MoO2 favoured"}, "rev-vdW-DF2, if a metal atom can join or leave the film with one halogen, as at a kink": {"50 to 650 °C": "no growth of Mo, with solid MoO2 favoured"}}, "one_simulated_cycle": {"about": "Cycle 21 of rev-vdW-DF2's simulation at 400 °C, on each nm². Only the largest amounts are given.", "doses": [{"dose": "MoCl5", "gases_given_off_less_taken_up": {"O2(g)": 0.0087}, "left_after_its_purge": {"O*": 15}}, {"dose": "O2", "gases_given_off_less_taken_up": {"O2(g)": -0.049}, "left_after_its_purge": {"O*": 15}}, {"dose": "CH3OH", "gases_given_off_less_taken_up": {"O2(g)": 0.04}, "left_after_its_purge": {"O*": 15}}]}, "simulated_window_up_to_400_°C": {"rev-vdW-DF2": "none", "r²SCAN+rVV10": "none", "optB88-vdW": "none", "RPBE": "none", "agreement": "No functional has one.", "rev-vdW-DF2, if every adsorbate crowds every other": "none", "rev-vdW-DF2, if the steps whose tops weren't found have no barrier": "none", "rev-vdW-DF2, if a metal atom can join or leave the film with one halogen, as at a kink": "none"}}